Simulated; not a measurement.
{"formula": "InPuBr4", "space_group": "C2/c", "property": "magnetic ground state among collinear orders", "method": {"name": "r²SCAN+U (U = 1 eV on Pu)", "program": "dft", "known_error": "Our tests don't give its error for the magnetic order of a compound of Np or Pu, and it can choose the wrong order, or give one to a crystal that really has none."}, "notes": ["The moments are spins alone, and a site's is that within a sphere whose radius is about 0.4 of its atom's shortest bond.", "A label such as Br2 counts that element's sites, in the structure's order.", "The values with spin–orbit coupling rest on a further run, with no atom moved and the spins started along c. All the others leave it out. A small change in an actinide's spin doesn't show that the coupling matters little.", "The moments on plutonium are the spins alone, without the orbital moment, which opposes the spin and is usually as large or larger. The real moments on plutonium, and their order, may be quite different, or they may vanish. With five 5f electrons plutonium's real moment is about 1 μB at most, and with six it is zero, so a larger spin here doesn't mean a larger real moment."], "caution": "Some of these results are doubtful; see the notes after them.", "values": {"magnetic_order": "ferromagnetic", "kind_of_order_is_decided_in_this_method": false, "net_moment_μB_per_formula_unit": 5.0, "magnetisation_T": 0.26, "site_moments_μB": {"Pu": 4.8, "Br2": -0.03}, "with_spin_orbit": {"sizes_of_spin_moments_μB": {"Pu": 4.64}, "net_spin_moment_μB_per_formula_unit": 4.86}, "without_it_on_the_same_k_points": {"sizes_of_spin_moments_μB": {"Pu": 4.8}, "net_spin_moment_μB_per_formula_unit": 5.0}, "list_of_orders": [{"order": "spins opposed in all of the Pu–Pu pairs at 4.51 Å and half at 6.49 Å", "energy_meV_per_magnetic_atom": -0.1}, {"order": "spins opposed in all of the Pu–Pu pairs at 4.51 Å and none at 6.49 Å", "energy_meV_per_magnetic_atom": -0.1}, {"order": "spins opposed in all of the Pu–Pu pairs at 4.51 Å and all at 6.49 Å", "energy_meV_per_magnetic_atom": -0.1}, {"order": "spins opposed in half of the Pu–Pu pairs at 4.51 Å and none at 6.49 Å", "energy_meV_per_magnetic_atom": -0.1}, {"order": "parallel spins", "energy_meV_per_magnetic_atom": 0}]}, "structure": {"cell": {"a": 9.932, "b": 15.458, "c": 7.278, "beta": 126.25}, "sites": [["In", "4e", 0, 0.1504, 0.25], ["Pu", "4e", 0, 0.5863, 0.25], ["Br", "8f", 0.1603, 0.2839, 0.6702], ["Br", "8f", 0.2187, 0.463, 0.2301]], "relaxed_in": "r²SCAN+U (U = 1 eV on Pu)", "starting_structure": "a calculated one from the Alexandria database"}, "ground_state": {"method": "r²SCAN+U", "program": "dft", "energy_above_hull_meV_per_atom": 17}, "notes_on_the_results": {"notes": ["By their coarse meshes of k-points, the list's energies can be several meV off.", "The lowest orders that were compared lie within 1 meV per magnetic atom of each other, so in this method the crystal would order only below about 10 K, if at all, unless other pairs of spins couple more strongly.", "The magnetic order is undecided, since the lowest states are too close to rank with confidence. One of them has opposed spins and no net moment, and the values are for another.", "No state is clearly lower than this one, of those found from nine collinear starts. The list's distances and energies, per Pu, are from rougher runs with fewer k-points, on the structure relaxed from parallel spins. With the two compared states relaxed and with the full k-points, the lowest of them lies 0.1 meV per Pu below this state, which is too little to count. The gap depends on the order: in r²SCAN+U and on the same k-points, another state, with opposed spins and no net moment, has a gap that is 0.15 eV wider. The list leaves out further states, from 0.0 up.", "The electrons with a U may settle in several states, and this is the lowest that a search found in this cell."]}}